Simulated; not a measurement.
{"formula": "ZrTiSn", "space_group": "Pnma", "property": "magnetic ground state among collinear orders", "method": {"name": "r²SCAN", "program": "dft", "known_error": "On metals with no moment on V to Ni or in an f shell in our tests, it told rightly whether a magnet has a net moment or is an antiferromagnet in 4 of 7, gave moments to 7 of 18 that have no magnetic order, and made weak magnets' moments several times too large. Its competing phases and elements may have used any of our builds. Put on one zero, their energies agreed within 0.13 meV per atom in nine of ten, but about one magnetic run in fifty ended in another state."}, "notes": ["The moments are spins alone, and a site's is that within a sphere whose radius is about 0.4 of its atom's shortest bond.", "The values with spin–orbit coupling rest on a further run, with no atom moved and the spins started along c. All the others leave it out.", "r²SCAN can give a metal moments that are too large, or that the real one lacks, and can choose the wrong order."], "caution": "Some of these results are doubtful; see the notes after them.", "values": {"magnetic_order": "ferromagnetic", "kind_of_order_is_decided_in_this_method": true, "net_moment_μB_per_formula_unit": 1.14, "magnetisation_T": 0.21, "site_moments_μB": {"Ti": 0.88}, "spin_polarisation_at_fermi_level_percent": -5, "with_spin_orbit": {"sizes_of_spin_moments_μB": {"Ti": 0.87}, "net_spin_moment_μB_per_formula_unit": 1.09}, "without_it_on_the_same_k_points": {"sizes_of_spin_moments_μB": {"Ti": 0.87}, "net_spin_moment_μB_per_formula_unit": 1.09}, "list_of_orders": [{"order": "parallel spins", "energy_meV_per_magnetic_atom": 0}, {"order": "spins opposed in none of the Ti–Ti pairs at 2.83 Å, half at 5.01 Å and half at 6.58 Å", "energy_meV_per_magnetic_atom": 3.5}, {"order": "spins opposed in none of the Ti–Ti pairs at 2.83 Å, all at 5.01 Å and all at 6.58 Å", "energy_meV_per_magnetic_atom": 11.1}, {"order": "spins opposed in half of the Ti–Ti pairs at 2.83 Å, none at 5.01 Å and none at 6.58 Å", "energy_meV_per_magnetic_atom": 50}, {"order": "spins opposed in all of the Ti–Ti pairs at 2.83 Å, all at 5.01 Å and all at 6.58 Å (0.6 μB on Ti)", "energy_meV_per_magnetic_atom": 117}]}, "structure": {"cell": {"a": 7.36, "b": 3.879, "c": 8.865}, "sites": [["Zr", "4c", 0.0536, 0.25, 0.1607], ["Ti", "4c", 0.1218, 0.25, 0.5579], ["Sn", "4c", 0.2475, 0.25, 0.8573]], "relaxed_in": "r²SCAN", "starting_structure": "a calculated one from the Alexandria database"}, "ground_state": {"method": "r²SCAN", "program": "dft", "energy_above_hull_meV_per_atom": 20}, "notes_on_the_results": {"notes": ["By their coarse meshes of k-points, the list's energies can be several meV off.", "The polarisation is averaged over about 0.1 eV, and is negative since it favours the minority spin.", "Another structure of this formula, one from Alexandria in space group P4/nmm, lies 20 meV per atom below the crystal.", "This is the lowest state found from 14 collinear starts. The list's distances and energies, per Ti, are from rougher runs with fewer k-points, on the structure relaxed from parallel spins. With the two compared states relaxed and with the full k-points, the best other state lies 4.5 meV per Ti higher. The list leaves out further states, from +59 up."]}}